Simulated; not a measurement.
{"series": "Guests making the same hops into vacancies of amorphous W₃₉Si₂₃N₃₈, in which only the guest changes", "guest": "Zr", "host": "amorphous W₃₉Si₂₃N₃₈", "what": "One Zr atom on a site of W, hopping into a vacancy of that site's element beside it. A real glass needn't diffuse by vacancies, which can close up, above all when it's warm.", "method": "Plane-wave PAW DFT in our DFT code, in neutral cells at the host's own lattice, with a Gaussian smearing of 0.1 eV and no vibrational terms. r²SCAN relaxed the atoms to about 0.025 eV/Å, and ran climbing-image elastic bands to 0.06, at the one k-point (¼, ¼, ¼) and without the program's default test that a top has only one unstable direction. Its energies are single points with a search for lower electronic states, on a shifted 2×2×2 mesh, with a smooth cutoff centred on 510 eV, and are extrapolated to no smearing. PBEsol and RPBE have the same structures, scaled to the host's volume in that functional, with no relaxation or search of their own, so a very low barrier can come out negative. They start from r²SCAN's state, or for a foreign guest from V to Ni afresh, with a moment on it.", "search": "The learned potential PET-MAD-S 1.6 tried 24 random vacancies, each with up to three of its nearest like atoms. 21 stayed open at both ends of a hop with a barrier, and each took its easiest such hop. r²SCAN ran 12 of them for the host's own atom, and these are among those that it confirmed. So they aren't a fair sample of all its sites, and probably favour that atom over a guest. A guest starts from that atom's band. The potential also relaxed three bowed paths for it, and r²SCAN ran the lowest that went another way, if that was about as low. Other neighbours' hops, and the vacancy's way back round the guest, weren't tried.", "definitions": "The substitution energy is that of exchanging a host atom for the guest, with both elements as reservoirs. It and the binding count from any lower state to which the host relaxed once its atom was put back (host_settled_by_eV). A vacancy's formation energy is against its own element too. The binding is positive where the guest makes the vacancy cheaper to form. The barrier is the path's top over its start. The activation over the host's own atom is the guest's barrier, less that atom's on the same hop and less the binding. An element's reference is its crystal, relaxed in each functional: hexagonal close-packed Zr; body-centred cubic W. A rate is (kT/h) exp(−barrier/kT), with that prefactor assumed, for a guest that is already at the start. It ignores the hop back, and so is no rate of diffusion. Neighbours lie within 0.45 Å of the sum of the two covalent radii. Charges and volumes are Bader's, and are null where the program warned of unstable basins at or beside the guest, and for Be, whose charges proved erratic. Moments are Hirshfeld's, and in a host that is otherwise no magnet a small one on the cell alone may be an artefact. atoms_near lists those within 3.6 Å of the guest, by their x, y and z from it in Å. band is at the one k-point, and gives each image's distance of the guest from its start in Å, and its energy in eV. Of the other bands, an unfinished one was usually stopped as too high, so its top is no saddle, and one to no well ends under 0.05 eV below its top. band's_warnings are the program's own codes. estimated_change_at_a_relaxed_volume_eV comes from the pressures and the bulk modulus, and isn't included in any value.", "lab_check": "This sort of host hasn't been checked. In metallic glasses, changes between guests in the main method's mean activation over the host's own atom missed those in measured activation energies of diffusion by 105% of their size.", "known_errors": "Sites differ, and one guest's barriers in one host scatter by a median 60% of their mean. A missed path leaves a barrier too high. Twice as many bowed paths from another seed moved 48 barriers by a mean of 0.000 eV (0.0% of their mean size). Going from the one k-point to the mesh moved 1309 barriers of voids and vacancies by a mean of 0.05 eV (5% of their mean size), and a 3×3×3 mesh then moved 16 voids' barriers by a mean of 0.02 eV (1% of their mean size). VASP's r²SCAN, on the same structures, differed from 23 barriers by a mean of 0.005 eV (0.5% of their mean size). The test of a top's order left 13 voids' barriers unchanged, 12 of them in metallic glasses. Three more, in trial cells of nitrides, gave no comparison, as the repeat found a lower start. No larger cell was tried.", "the_host": {"cells": "3 periodic cells with no surface, chosen from four or five for a low energy and no strong Bragg peak, though so small a cell can be partly ordered or demixed. Learned potentials quenched them from the melt (NEP89, under 1 GPa, at about 7 and 30 K/ps), with springs to keep hot anions from pairing. The learned PET-MAD-S 1.6 annealed each briefly and kept whichever of 330 or more local disturbances, swaps of unlike atoms among them, lowered it, and r²SCAN relaxed it to about zero stress. Such a glass can still settle further, and a deposited film can be more porous, less pure or crystalline.", "atoms_in_a_cell": {"N": 43, "Si": 26, "W": 43}, "in_r²SCAN_without_spin": {"density_g_cm3": 10.99, "one_cell's_rough_bulk_modulus_GPa": 190, "states_at_the_Fermi_level_per_eV_and_atom": 0.27, "mean_Bader_charges_e": {"N": -1.89, "Si": 1.61, "W": 0.91}}}, "over_the_hops": {"on_W_sites": {"substitution_energy_eV": {"count": 4, "mean": {"r²SCAN": -2.0, "PBEsol": -1.87, "RPBE": -1.83}, "r²SCAN's_range": [-3.26, -1.17], "r²SCAN's_standard_error": 0.49, "methods'_agreement_beyond_0.05_eV": {"on_each_member's_sign": {"agree": 4, "disagree": 0}, "on_each_pair's_order": {"agree": 6, "disagree": 0}}}, "activation_over_the_host's_own_atom_eV": {"count": 4, "mean": {"r²SCAN": -0.57, "PBEsol": -0.53, "RPBE": -0.45}, "r²SCAN's_range": [-1.23, 0.81], "r²SCAN's_standard_error": 0.46, "methods'_agreement_beyond_0.05_eV": {"on_each_member's_sign": {"agree": 4, "disagree": 0}, "on_each_pair's_order": {"agree": 3, "disagree": 0, "too_close_to_tell": 3}}}}}, "hops": [{"hop": 1, "cell": 1, "between_sites_of": "W", "substitution_energy_eV": {"r²SCAN": -3.26, "PBEsol": -3.02, "RPBE": -2.97}, "activation_over_the_host's_own_atom_eV": {"r²SCAN": 0.81, "PBEsol": 0.89, "RPBE": 0.74}, "barrier_of_the_host's_own_atom_eV": {"r²SCAN": 1.34, "PBEsol": 1.42, "RPBE": 1.16}, "vacancy's_formation_energy_with_no_guest_eV": {"PBEsol": 0.91, "RPBE": 0.62}, "in_r²SCAN": {"with_no_vacancy": {"distance_from_the_site_Å": 0.3, "neighbours": {"N": {"count": 3, "shortest_Å": 2.14, "mean_Å": 2.26}, "Si": {"count": 3, "shortest_Å": 2.74, "mean_Å": 2.93}, "W": {"count": 10, "shortest_Å": 2.82, "mean_Å": 3.31}}, "charge_e": 1.81, "volume_Å³": 12.8, "moment_μB": 0.0}, "at_the_start": {"neighbours": {"N": {"count": 3, "shortest_Å": 2.2, "mean_Å": 2.26}, "Si": {"count": 3, "shortest_Å": 2.64, "mean_Å": 2.88}, "W": {"count": 8, "shortest_Å": 2.99, "mean_Å": 3.33}}, "charge_e": 1.85, "volume_Å³": 13.1, "moment_μB": 0.0}, "at_the_top": {"neighbours": {"N": {"count": 2, "shortest_Å": 2.1, "mean_Å": 2.32}, "Si": {"count": 3, "shortest_Å": 2.61, "mean_Å": 2.97}, "W": {"count": 7, "shortest_Å": 2.77, "mean_Å": 3.1}}, "charge_e": 1.7, "volume_Å³": 14.1, "moment_μB": 0.0, "atoms_near": "N -2.02 0.54 0.17; N 0.46 -0.02 2.51; Si 2.54 0.58 -0.12; W 1.98 -1.26 1.47; W 0.90 2.01 -1.97; W -2.54 -1.37 0.66; Si -0.79 0.54 -2.89; N 0.47 -2.73 -1.32; W -0.77 -1.59 2.56; W -2.04 2.24 -0.75; W -0.25 -3.15 0.50; Si 0.16 3.25 0.00; W -2.77 1.17 1.91"}, "moving_most_across_the_top": "the guest", "at_the_end": {"neighbours": {"N": {"count": 3, "shortest_Å": 2.09, "mean_Å": 2.37}, "Si": {"count": 2, "shortest_Å": 2.6, "mean_Å": 2.66}, "W": {"count": 10, "shortest_Å": 2.94, "mean_Å": 3.1}}, "charge_e": 1.71, "volume_Å³": 12.5, "moment_μB": 0.0}, "jump_Å": 2.4, "neighbours_left_behind": 7, "other_atoms_that_moved_over_1_Å": [], "band": [[0.0, 0.0], [0.1, 0.04], [0.4, 0.64], [1.1, 1.78], [1.9, 1.06], [2.3, 0.62], [2.4, 0.47]], "moved_with_spin": false, "rise_in_the_cell's_pressure_from_start_to_top_GPa": 1.54, "estimated_change_at_a_relaxed_volume_eV": {"barrier": -0.04}}}, {"hop": 2, "cell": 1, "between_sites_of": "W", "substitution_energy_eV": {"r²SCAN": -2.3, "PBEsol": -2.15, "RPBE": -2.09}, "barrier_of_the_host's_own_atom_eV": {"r²SCAN": 1.41, "PBEsol": 1.29, "RPBE": 1.21}, "in_r²SCAN": {"with_no_vacancy": {"distance_from_the_site_Å": 0.1, "neighbours": {"N": {"count": 3, "shortest_Å": 2.06, "mean_Å": 2.26}, "Si": {"count": 2, "shortest_Å": 2.7, "mean_Å": 2.92}, "W": {"count": 5, "shortest_Å": 2.84, "mean_Å": 2.97}}, "charge_e": 1.77, "volume_Å³": 13.2, "moment_μB": 0.0}, "at_the_start": {"neighbours": {"N": {"count": 3, "shortest_Å": 1.96, "mean_Å": 2.23}, "Si": {"count": 3, "shortest_Å": 2.75, "mean_Å": 3.06}, "W": {"count": 4, "shortest_Å": 2.81, "mean_Å": 2.97}}, "charge_e": 1.82, "volume_Å³": 13.5, "moment_μB": 0.0, "atoms_near": "N 1.86 0.59 0.11; N -1.55 1.48 -0.74; N 0.49 -2.40 0.20; Si -1.95 -0.30 1.92; W 0.49 -1.93 -1.97; W -0.52 1.01 -2.65; W 2.75 -0.75 -0.98; N -1.69 -2.18 -1.27; N -0.72 2.53 1.62; Si -1.11 -2.96 0.21; W -0.12 0.91 3.03; N -1.89 -2.06 1.66; Si -1.25 3.02 0.01; Si 2.09 -2.46 1.06"}, "at_the_top": {"neighbours": {"N": {"count": 3, "shortest_Å": 2.0, "mean_Å": 2.24}, "Si": {"count": 4, "shortest_Å": 2.8, "mean_Å": 3.13}, "W": {"count": 5, "shortest_Å": 2.89, "mean_Å": 3.16}}, "charge_e": 1.84, "volume_Å³": 13.9, "moment_μB": 0.0}, "moving_most_across_the_top": "N, 2.0 Å from the guest", "at_the_end": {"neighbours": {"N": {"count": 2, "shortest_Å": 2.06, "mean_Å": 2.37}, "Si": {"count": 5, "shortest_Å": 2.59, "mean_Å": 2.84}, "W": {"count": 6, "shortest_Å": 2.66, "mean_Å": 3.27}}, "charge_e": 1.59, "volume_Å³": 14.0, "moment_μB": 0.0}, "jump_Å": 2.27, "neighbours_left_behind": 5, "other_atoms_that_moved_over_1_Å": [], "band": [[0.0, 0.0], [0.1, 0.26], [0.1, 0.3], [0.3, 0.06], [0.5, -0.12], [1.1, -0.26], [1.4, -0.26], [1.6, -0.17], [1.9, -0.04], [2.1, -0.1], [2.3, -0.31]], "moved_with_spin": false, "rise_in_the_cell's_pressure_from_start_to_top_GPa": -0.6, "estimated_change_at_a_relaxed_volume_eV": {"barrier": 0.0}}}, {"hop": 3, "cell": 2, "between_sites_of": "W", "substitution_energy_eV": {"r²SCAN": -1.27, "PBEsol": -1.23, "RPBE": -1.19}, "activation_over_the_host's_own_atom_eV": {"r²SCAN": -1.23, "PBEsol": -1.01, "RPBE": -0.94}, "barrier_of_the_host's_own_atom_eV": {"r²SCAN": 0.93, "PBEsol": 0.76, "RPBE": 0.6}, "vacancy's_formation_energy_with_no_guest_eV": {"r²SCAN": 1.03, "PBEsol": 1.45, "RPBE": 1.05}, "in_r²SCAN": {"with_no_vacancy": {"distance_from_the_site_Å": 0.1, "neighbours": {"N": {"count": 2, "shortest_Å": 2.28, "mean_Å": 2.29}, "Si": {"count": 3, "shortest_Å": 2.58, "mean_Å": 2.67}, "W": {"count": 10, "shortest_Å": 2.71, "mean_Å": 3.13}}, "charge_e": 1.54, "volume_Å³": 12.3, "moment_μB": 0.0}, "at_the_start": {"neighbours": {"N": {"count": 2, "shortest_Å": 2.28, "mean_Å": 2.34}, "Si": {"count": 3, "shortest_Å": 2.61, "mean_Å": 2.67}, "W": {"count": 9, "shortest_Å": 2.89, "mean_Å": 3.19}}, "charge_e": 1.59, "volume_Å³": 13.4, "moment_μB": 0.0}, "at_the_top": {"neighbours": {"N": {"count": 2, "shortest_Å": 2.24, "mean_Å": 2.5}, "Si": {"count": 3, "shortest_Å": 2.6, "mean_Å": 2.78}, "W": {"count": 9, "shortest_Å": 2.91, "mean_Å": 3.22}}, "charge_e": 1.6, "volume_Å³": 13.8, "moment_μB": 0.0}, "moving_most_across_the_top": "the guest", "at_the_end": {"neighbours": {"N": {"count": 2, "shortest_Å": 2.16, "mean_Å": 2.22}, "Si": {"count": 3, "shortest_Å": 2.58, "mean_Å": 2.99}, "W": {"count": 8, "shortest_Å": 2.82, "mean_Å": 3.12}}, "charge_e": 1.67, "volume_Å³": 13.4, "moment_μB": 0.0}, "jump_Å": 1.29, "neighbours_left_behind": 5, "other_atoms_that_moved_over_1_Å": [], "band": [[0.0, 0.0], [0.1, 0.06], [0.5, 0.29], [0.7, 0.34], [0.9, 0.23], [1.2, 0.02], [1.3, 0.01], [1.3, -0.02], [1.3, -0.07]], "moved_with_spin": false, "rise_in_the_cell's_pressure_from_start_to_top_GPa": 0.0, "estimated_change_at_a_relaxed_volume_eV": {"barrier": 0.0}}}, {"hop": 4, "cell": 3, "between_sites_of": "W", "substitution_energy_eV": {"r²SCAN": -1.17, "PBEsol": -1.09, "RPBE": -1.06}, "activation_over_the_host's_own_atom_eV": {"r²SCAN": -0.94, "PBEsol": -1.03, "RPBE": -0.83}, "barrier_of_the_host's_own_atom_eV": {"r²SCAN": 2.19, "PBEsol": 2.25, "RPBE": 2.16}, "in_r²SCAN": {"with_no_vacancy": {"distance_from_the_site_Å": 0.2, "neighbours": {"N": {"count": 3, "shortest_Å": 2.13, "mean_Å": 2.41}, "Si": {"count": 4, "shortest_Å": 2.64, "mean_Å": 2.84}, "W": {"count": 8, "shortest_Å": 2.76, "mean_Å": 3.04}}, "charge_e": 1.63, "volume_Å³": 12.0, "moment_μB": 0.0}, "at_the_start": {"neighbours": {"N": {"count": 2, "shortest_Å": 2.08, "mean_Å": 2.16}, "Si": {"count": 4, "shortest_Å": 2.65, "mean_Å": 2.84}, "W": {"count": 7, "shortest_Å": 2.84, "mean_Å": 3.11}}, "charge_e": 1.66, "volume_Å³": 12.7, "moment_μB": 0.0, "atoms_near": "N -0.56 -0.02 2.01; N -1.10 -1.77 -0.81; Si 0.41 -2.60 -0.31; Si 1.78 0.84 -1.77; W -0.84 1.57 -2.21; Si -2.18 -0.50 1.83; W 2.86 0.36 0.51; W 0.98 1.00 2.58; N -2.95 -0.01 0.31; W -2.32 -0.53 -1.80; W -0.84 2.97 0.47; Si 1.66 2.71 0.12; W 0.30 -1.53 -2.84"}, "at_the_top": {"neighbours": {"N": {"count": 3, "shortest_Å": 2.1, "mean_Å": 2.21}, "Si": {"count": 3, "shortest_Å": 2.42, "mean_Å": 2.74}, "W": {"count": 6, "shortest_Å": 2.77, "mean_Å": 3.4}}, "charge_e": 1.85, "volume_Å³": 13.2, "moment_μB": 0.0}, "moving_most_across_the_top": "the guest", "at_the_end": {"neighbours": {"N": {"count": 4, "shortest_Å": 2.11, "mean_Å": 2.23}, "Si": {"count": 3, "shortest_Å": 2.64, "mean_Å": 2.9}, "W": {"count": 6, "shortest_Å": 2.92, "mean_Å": 3.2}}, "charge_e": 2.0, "volume_Å³": 12.2, "moment_μB": 0.0}, "jump_Å": 2.53, "neighbours_left_behind": 8, "other_atoms_that_moved_over_1_Å": [], "band": [[0.0, 0.0], [0.2, 0.14], [0.7, -0.19], [0.7, -0.19], [0.2, 0.14], [0.2, 0.09], [0.7, 0.52], [1.2, 0.97], [1.9, 0.01], [2.4, -1.42], [2.5, -1.76]], "band's_warnings": ["neb_end_point"], "moved_with_spin": false, "rise_in_the_cell's_pressure_from_start_to_top_GPa": -0.57, "estimated_change_at_a_relaxed_volume_eV": {"barrier": 0.01}}}], "run_times": ["r²SCAN relaxations and elastic bands in our DFT code, for a hop into a vacancy, 4 runs (111 atoms): 34 to 45 s each on one H200.", "searches for lower electronic states, and single points in r²SCAN, PBEsol and RPBE, in our DFT code, 6 runs (111 to 112 atoms): 32 to 93 s each on one H200.", "a search for paths on the learned potential PET-MAD-S 1.6, 4 runs (111 atoms): 338 to 874 s each on 4 vCPUs (AMD EPYC, Intel Xeon).", "r²SCAN relaxations and elastic bands in our DFT code, for a hop into a vacancy, 4 runs (111 atoms): 28 to 57 s each on one H100.", "searches for lower electronic states, and single points in r²SCAN, PBEsol and RPBE, in our DFT code, 9 runs (111 to 112 atoms): 30 to 94 s each on one H100.", "r²SCAN relaxations in our DFT code, of a guest on the host's site, 4 runs (112 atoms): 106 to 175 s each on 8 vCPUs (AMD EPYC 9755).", "r²SCAN relaxation of an element's crystal in our DFT code, 2 runs (1 to 2 atoms): 9 to 12 s each on 8 vCPUs (AMD EPYC).", "PBEsol relaxation of an element's crystal in our DFT code, 2 runs (1 to 2 atoms): 7 to 8 s each on 8 vCPUs (AMD EPYC).", "RPBE relaxation of an element's crystal in our DFT code, 2 runs (1 to 2 atoms): 8 to 9 s each on 8 vCPUs (AMD EPYC)."]}